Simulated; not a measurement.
{"material": "amorphous Ti₀.₈Al₀.₂O₁.₉ on 4H-SiC", "family": "amorphous insulators on GaN and silicon carbide", "design": {"channel": "4H-SiC", "host": "Ti", "guest": "Al", "share": 0.2, "nitrogen": 0}, "what": "one periodic stack of amorphous Ti₀.₈Al₀.₂O₁.₉ and 4H-SiC(0001), with two interfaces", "formula": "Al6Ti24C120H24O69Si120", "method": "Quenched from the melt with the learned potential PET-MAD, and partly relaxed in r²SCAN with the channel's inner planes held. The barriers use this stack's line-up, HSE06 edges for the channel, and dielectric-dependent PBE0 edges for the vibrating glass. The channel is two mirrored halves, whose backs are capped with hydrogen and face each other across a gap.", "check_against_measurements": {"summary": "Barriers for holes were compared with 18 photoemission values from three groups, mostly of simple oxides on GaN. A change of insulator within one group's values was 0.63 eV off, against 1.03 eV for predicting no change, but among the metal oxides alone it was hardly better than predicting no change. Barriers for electrons failed the same check (1.6 eV off, no better than no change), and oxynitrides, the interface's own dipole and the other properties are unchecked.", "properties": {"barrier for holes": {"bar": "missed, with an error in a change of 0.63 eV, where 0.5 was allowed and predicting no change gives 1.03", "least_change_taken_as_resolved": "0.65 eV"}}, "failed": {"barrier for electrons": "an error in a change of 1.63 eV, against a bar of 0.50 and 1.60 for predicting no change"}}, "known_limit": "Against 12 measured cases on GaN and SiC, ten of this method's conduction edges were within about 0.8 eV, as often high as low. MgO's was about 3 eV too low, and that of an oxide of Al and Ti 1.5 eV too high. So a change in the barrier for electrons between insulators was no better than predicting none.", "caveats": ["By our own rule, a cell is partly crystallised if its cations' strongest Bragg peak is over half a perfect crystal's. Glassy ones have 0.15 to 0.4 of it, and some lie between.", "The hybrid's gaps of these glasses can miss those of real films by about 2 eV either way. Silica's is 9.9 eV against a measured 8.9 (Afanas'ev and Stesmans, 2000), and MgO's barriers on GaN are 2.3 eV for holes and 0.1 for electrons, against a measured 1.2 and 2.8 (Supardan and colleagues, 2019)."], "why_null": "On GaN, this method put the conduction edge about 3 eV too low for MgO, and 1.5 eV too high for an oxide of Al and Ti, so it gives no barrier for electrons for insulators like those.", "quench_ps": 13.8, "partly_crystallised": false, "strongest_bragg_peak_of_the_cations": 0.215, "barriers_ev": {"electrons": null, "holes": 1.949}, "r2scan_gap_at_one_k_point_ev": 1.239, "largest_force_left_ev_angstrom": 0.41, "structure_from_learned_potential": {"lattice_angstrom": [[9.228, 5.328, 0.0], [-9.228, 5.328, 0.0], [0.0, 0.0, 42.893]], "sites_fractional": [["Si", 0.0009, 0.4991, 0.6388], ["Si", 0.169, 0.8402, 0.6402], ["Si", 0.9996, 0.0049, 0.6398], ["Si", 0.1751, 0.3388, 0.6397], ["Si", 0.3365, 0.6721, 0.6383], ["Si", 0.3377, 0.1759, 0.6389], ["Si", 0.5041, 0.51, 0.6382], ["Si", 0.6719, 0.8416, 0.6385], ["Si", 0.5016, 0.008, 0.6377], ["Si", 0.6706, 0.3388, 0.6377], ["Si", 0.8337, 0.6658, 0.6402], ["Si", 0.834, 0.1704, 0.638], ["C", 0.1678, 0.6707, 0.6257], ["C", 0.3336, 0.0058, 0.6242], ["C", 0.1689, 0.1699, 0.6248], ["C", 0.3363, 0.506, 0.6236], ["C", 0.5029, 0.8393, 0.6244], ["C", 0.5041, 0.3416, 0.624], ["C", 0.6714, 0.6738, 0.6245], ["C", 0.8347, 0.0047, 0.6235], ["C", 0.6691, 0.1721, 0.6233], ["C", 0.8371, 0.5033, 0.6238], ["C", 1.0, 0.8357, 0.6259], ["C", 0.005, 0.3352, 0.6246], ["Si", 0.1666, 0.6674, 0.5808], ["Si", 0.3328, 0.001, 0.5803], ["Si", 0.1668, 0.167, 0.5806], ["Si", 0.3335, 0.5007, 0.58], ["Si", 0.5006, 0.8343, 0.5802], ["Si", 0.5005, 0.3347, 0.5801], ["Si", 0.6677, 0.668, 0.5803], ["Si", 0.8334, 0.0005, 0.58], ["Si", 0.6671, 0.1676, 0.5798], ["Si", 0.834, 0.5006, 0.5801], ["Si", 0.9998, 0.8336, 0.5811], ["Si", 0.0011, 0.3334, 0.5804], ["C", 0.1667, 0.5, 0.5657], ["C", 0.3333, 0.8333, 0.5657], ["C", 0.1667, 1.0, 0.5657], ["C", 0.3333, 0.3333, 0.5657], ["C", 0.5, 0.6667, 0.5657], ["C", 0.5, 0.1667, 0.5657], ["C", 0.6667, 0.5, 0.5657], ["C", 0.8333, 0.8333, 0.5657], ["C", 0.6667, 1.0, 0.5657], ["C", 0.8333, 0.3333, 0.5657], ["C", 0.0, 0.6667, 0.5657], ["C", 0.0, 0.1667, 0.5657], ["Si", 0.1667, 0.5, 0.5215], ["Si", 0.3333, 0.8333, 0.5215], ["Si", 0.1667, 1.0, 0.5215], ["Si", 0.3333, 0.3333, 0.5215], ["Si", 0.5, 0.6667, 0.5215], ["Si", 0.5, 0.1667, 0.5215], ["Si", 0.6667, 0.5, 0.5215], ["Si", 0.8333, 0.8333, 0.5215], ["Si", 0.6667, 1.0, 0.5215], ["Si", 0.8333, 0.3333, 0.5215], ["Si", 0.0, 0.6667, 0.5215], ["Si", 0.0, 0.1667, 0.5215], ["C", 0.1667, 0.6667, 0.5068], ["C", 0.3333, 0.0, 0.5068], ["C", 0.1667, 0.1667, 0.5068], ["C", 0.3333, 0.5, 0.5068], ["C", 0.5, 0.8333, 0.5068], ["C", 0.5, 0.3333, 0.5068], ["C", 0.6667, 0.6667, 0.5068], ["C", 0.8333, 0.0, 0.5068], ["C", 0.6667, 0.1667, 0.5068], ["C", 0.8333, 0.5, 0.5068], ["C", 0.0, 0.8333, 0.5068], ["C", 0.0, 0.3333, 0.5068], ["Si", 0.1667, 0.6667, 0.4628], ["Si", 0.3333, 0.0, 0.4628], ["Si", 0.1667, 0.1667, 0.4628], ["Si", 0.3333, 0.5, 0.4628], ["Si", 0.5, 0.8333, 0.4628], ["Si", 0.5, 0.3333, 0.4628], ["Si", 0.6667, 0.6667, 0.4628], ["Si", 0.8333, 0.0, 0.4628], ["Si", 0.6667, 0.1667, 0.4628], ["Si", 0.8333, 0.5, 0.4628], ["Si", 0.0, 0.8333, 0.4628], ["Si", 0.0, 0.3333, 0.4628], ["C", 1.0, 0.5, 0.4483], ["C", 0.1667, 0.8333, 0.4483], ["C", 0.0, 0.0, 0.4483], ["C", 0.1667, 0.3333, 0.4483], ["C", 0.3333, 0.6667, 0.4483], ["C", 0.3333, 0.1667, 0.4483], ["C", 0.5, 0.5, 0.4483], ["C", 0.6667, 0.8333, 0.4483], ["C", 0.5, 1.0, 0.4483], ["C", 0.6667, 0.3333, 0.4483], ["C", 0.8333, 0.6667, 0.4483], ["C", 0.8333, 0.1667, 0.4483], ["Si", 1.0, 0.5, 0.4041], ["Si", 0.1667, 0.8333, 0.4041], ["Si", 0.0, 0.0, 0.4041], ["Si", 0.1667, 0.3333, 0.4041], ["Si", 0.3333, 0.6667, 0.4041], ["Si", 0.3333, 0.1667, 0.4041], ["Si", 0.5, 0.5, 0.4041], ["Si", 0.6667, 0.8333, 0.4041], ["Si", 0.5, 1.0, 0.4041], ["Si", 0.6667, 0.3333, 0.4041], ["Si", 0.8333, 0.6667, 0.4041], ["Si", 0.8333, 0.1667, 0.4041], ["C", 0.1667, 0.6667, 0.3894], ["C", 0.3333, 0.0, 0.3894], ["C", 0.1667, 0.1667, 0.3894], ["C", 0.3333, 0.5, 0.3894], ["C", 0.5, 0.8333, 0.3894], ["C", 0.5, 0.3333, 0.3894], ["C", 0.6667, 0.6667, 0.3894], ["C", 0.8333, 0.0, 0.3894], ["C", 0.6667, 0.1667, 0.3894], ["C", 0.8333, 0.5, 0.3894], ["C", 0.0, 0.8333, 0.3894], ["C", 0.0, 0.3333, 0.3894], ["H", 0.1667, 0.6667, 0.3644], ["H", 0.3333, 0.0, 0.3644], ["H", 0.1667, 0.1667, 0.3644], ["H", 0.3333, 0.5, 0.3644], ["H", 0.5, 0.8333, 0.3644], ["H", 0.5, 0.3333, 0.3644], ["H", 0.6667, 0.6667, 0.3644], ["H", 0.8333, 0.0, 0.3644], ["H", 0.6667, 0.1667, 0.3644], ["H", 0.8333, 0.5, 0.3644], ["H", 0.0, 0.8333, 0.3644], ["H", 0.0, 0.3333, 0.3644], ["Si", 0.997, 0.5012, 0.0003], ["Si", 0.1678, 0.8377, 0.9999], ["Si", 0.998, 0.0023, 0.9999], ["Si", 0.1597, 0.3302, 0.9987], ["Si", 0.3306, 0.6693, 0.999], ["Si", 0.332, 0.1733, 0.9979], ["Si", 0.4972, 0.5018, 0.0004], ["Si", 0.667, 0.8366, 0.0039], ["Si", 0.4996, 0.0007, 0.9996], ["Si", 0.665, 0.3371, 0.9995], ["Si", 0.8282, 0.6655, 0.9998], ["Si", 0.8286, 0.1652, 0.9999], ["C", 0.165, 0.6686, 0.0143], ["C", 0.3342, 0.0052, 0.0136], ["C", 0.1648, 0.1675, 0.0145], ["C", 0.3277, 0.5, 0.0131], ["C", 0.4972, 0.8339, 0.0152], ["C", 0.4985, 0.3356, 0.0143], ["C", 0.6651, 0.6677, 0.016], ["C", 0.8336, 0.0029, 0.0161], ["C", 0.6639, 0.1681, 0.0139], ["C", 0.8316, 0.502, 0.015], ["C", 0.9979, 0.8338, 0.0131], ["C", 0.996, 0.3333, 0.0142], ["Si", 0.1665, 0.6669, 0.0585], ["Si", 0.3338, 0.0015, 0.0581], ["Si", 0.1666, 0.1669, 0.0583], ["Si", 0.3319, 0.4998, 0.058], ["Si", 0.4989, 0.8332, 0.059], ["Si", 0.4995, 0.3333, 0.0583], ["Si", 0.6666, 0.6663, 0.0593], ["Si", 0.8341, 0.0011, 0.0594], ["Si", 0.6661, 0.167, 0.0583], ["Si", 0.8329, 0.5004, 0.0587], ["Si", 0.9997, 0.8334, 0.0581], ["Si", 0.9994, 0.3332, 0.0583], ["C", 0.1667, 0.5, 0.0733], ["C", 0.3333, 0.8333, 0.0733], ["C", 0.1667, 1.0, 0.0733], ["C", 0.3333, 0.3333, 0.0733], ["C", 0.5, 0.6667, 0.0733], ["C", 0.5, 0.1667, 0.0733], ["C", 0.6667, 0.5, 0.0733], ["C", 0.8333, 0.8333, 0.0733], ["C", 0.6667, 1.0, 0.0733], ["C", 0.8333, 0.3333, 0.0733], ["C", 0.0, 0.6667, 0.0733], ["C", 0.0, 0.1667, 0.0733], ["Si", 0.1667, 0.5, 0.1174], ["Si", 0.3333, 0.8333, 0.1174], ["Si", 0.1667, 1.0, 0.1174], ["Si", 0.3333, 0.3333, 0.1174], ["Si", 0.5, 0.6667, 0.1174], ["Si", 0.5, 0.1667, 0.1174], ["Si", 0.6667, 0.5, 0.1174], ["Si", 0.8333, 0.8333, 0.1174], ["Si", 0.6667, 1.0, 0.1174], ["Si", 0.8333, 0.3333, 0.1174], ["Si", 0.0, 0.6667, 0.1174], ["Si", 0.0, 0.1667, 0.1174], ["C", 0.1667, 0.6667, 0.1321], ["C", 0.3333, 0.0, 0.1321], ["C", 0.1667, 0.1667, 0.1321], ["C", 0.3333, 0.5, 0.1321], ["C", 0.5, 0.8333, 0.1321], ["C", 0.5, 0.3333, 0.1321], ["C", 0.6667, 0.6667, 0.1321], ["C", 0.8333, 0.0, 0.1321], ["C", 0.6667, 0.1667, 0.1321], ["C", 0.8333, 0.5, 0.1321], ["C", 0.0, 0.8333, 0.1321], ["C", 0.0, 0.3333, 0.1321], ["Si", 0.1667, 0.6667, 0.1761], ["Si", 0.3333, 0.0, 0.1761], ["Si", 0.1667, 0.1667, 0.1761], ["Si", 0.3333, 0.5, 0.1761], ["Si", 0.5, 0.8333, 0.1761], ["Si", 0.5, 0.3333, 0.1761], ["Si", 0.6667, 0.6667, 0.1761], ["Si", 0.8333, 0.0, 0.1761], ["Si", 0.6667, 0.1667, 0.1761], ["Si", 0.8333, 0.5, 0.1761], ["Si", 0.0, 0.8333, 0.1761], ["Si", 0.0, 0.3333, 0.1761], ["C", 1.0, 0.5, 0.1907], ["C", 0.1667, 0.8333, 0.1907], ["C", 0.0, 0.0, 0.1907], ["C", 0.1667, 0.3333, 0.1907], ["C", 0.3333, 0.6667, 0.1907], ["C", 0.3333, 0.1667, 0.1907], ["C", 0.5, 0.5, 0.1907], ["C", 0.6667, 0.8333, 0.1907], ["C", 0.5, 1.0, 0.1907], ["C", 0.6667, 0.3333, 0.1907], ["C", 0.8333, 0.6667, 0.1907], ["C", 0.8333, 0.1667, 0.1907], ["Si", 1.0, 0.5, 0.2348], ["Si", 0.1667, 0.8333, 0.2348], ["Si", 0.0, 0.0, 0.2348], ["Si", 0.1667, 0.3333, 0.2348], ["Si", 0.3333, 0.6667, 0.2348], ["Si", 0.3333, 0.1667, 0.2348], ["Si", 0.5, 0.5, 0.2348], ["Si", 0.6667, 0.8333, 0.2348], ["Si", 0.5, 1.0, 0.2348], ["Si", 0.6667, 0.3333, 0.2348], ["Si", 0.8333, 0.6667, 0.2348], ["Si", 0.8333, 0.1667, 0.2348], ["C", 0.1667, 0.6667, 0.2495], ["C", 0.3333, 0.0, 0.2495], ["C", 0.1667, 0.1667, 0.2495], ["C", 0.3333, 0.5, 0.2495], ["C", 0.5, 0.8333, 0.2495], ["C", 0.5, 0.3333, 0.2495], ["C", 0.6667, 0.6667, 0.2495], ["C", 0.8333, 0.0, 0.2495], ["C", 0.6667, 0.1667, 0.2495], ["C", 0.8333, 0.5, 0.2495], ["C", 0.0, 0.8333, 0.2495], ["C", 0.0, 0.3333, 0.2495], ["H", 0.1667, 0.6667, 0.2745], ["H", 0.3333, 0.0, 0.2745], ["H", 0.1667, 0.1667, 0.2745], ["H", 0.3333, 0.5, 0.2745], ["H", 0.5, 0.8333, 0.2745], ["H", 0.5, 0.3333, 0.2745], ["H", 0.6667, 0.6667, 0.2745], ["H", 0.8333, 0.0, 0.2745], ["H", 0.6667, 0.1667, 0.2745], ["H", 0.8333, 0.5, 0.2745], ["H", 0.0, 0.8333, 0.2745], ["H", 0.0, 0.3333, 0.2745], ["O", 0.2699, 0.657, 0.7882], ["O", 0.1137, 0.2014, 0.9073], ["Ti", 0.0548, 0.1263, 0.747], ["O", 0.5063, 0.5195, 0.9629], ["Ti", 0.3256, 0.8372, 0.9386], ["O", 0.9817, 0.0096, 0.677], ["O", 0.3283, 0.6908, 0.9603], ["O", 0.811, 0.0354, 0.9101], ["O", 0.6216, 0.3186, 0.7911], ["O", 0.9565, 0.1949, 0.7229], ["O", 0.4394, 0.5544, 0.7314], ["O", 0.5356, 0.3611, 0.7207], ["Ti", 0.3237, 0.1302, 0.8536], ["O", 0.4979, 0.0275, 0.6752], ["O", 0.2198, 0.8014, 0.8997], ["Ti", 0.1104, 0.6237, 0.7572], ["O", 0.0945, 0.4793, 0.7335], ["Ti", 0.1257, 0.5636, 0.8212], ["O", 0.8176, 0.6358, 0.678], ["Al", 0.5771, 0.0431, 0.8281], ["O", 0.565, 0.7608, 0.7817], ["O", 0.2014, 0.7442, 0.8425], ["O", 0.1903, 0.8498, 0.9618], ["O", 0.6736, 0.8339, 0.9656], ["O", 0.5221, 0.8373, 0.7296], ["O", 0.6128, 0.7386, 0.9138], ["O", 0.8279, 0.9455, 0.828], ["O", 0.5966, 0.6432, 0.8532], ["O", 0.4903, 0.9061, 0.906], ["Al", 0.4884, 0.608, 0.887], ["O", 0.0636, 0.3594, 0.8254], ["O", 0.6446, 0.1517, 0.7277], ["O", 0.8456, 0.2285, 0.7806], ["O", 0.5007, 0.982, 0.961], ["O", 0.8086, 0.3292, 0.907], ["Al", 0.6546, 0.6711, 0.9474], ["O", 1.0, 0.5564, 0.7934], ["O", 0.3533, 0.6805, 0.6768], ["O", 0.0177, 0.7145, 0.7359], ["Ti", 0.511, 0.1663, 0.7025], ["Ti", 0.3013, 0.2697, 0.9224], ["O", 0.2087, 0.35, 0.6774], ["Ti", 0.814, 0.3469, 0.8657], ["Ti", 0.8378, 0.4694, 0.9367], ["O", 0.987, 0.5026, 0.962], ["Ti", 0.6869, 0.2255, 0.7662], ["O", 0.3527, 0.6461, 0.8745], ["O", 0.952, 0.7752, 0.8544], ["O", 0.8273, 0.163, 0.6762], ["O", 0.4153, 0.4392, 0.904], ["Ti", 0.9364, 0.3554, 0.7104], ["O", 0.15, 0.0405, 0.8365], ["Al", 0.9762, 0.9062, 0.8265], ["O", 0.6787, 0.3534, 0.9616], ["O", 0.5062, 0.5305, 0.6765], ["O", 0.1382, 0.3094, 0.9609], ["O", 0.4315, 0.0345, 0.8482], ["O", 0.1754, 0.8524, 0.6782], ["O", 0.332, 0.1935, 0.9603], ["O", 0.9881, 0.5134, 0.8582], ["O", 0.3574, 0.2029, 0.6771], ["O", 0.6771, 0.8518, 0.678], ["Ti", 0.9812, 0.1454, 0.9374], ["O", 0.6172, 0.5772, 0.7979], ["O", 0.0321, 0.1331, 0.7881], ["Ti", 0.6499, 0.9388, 0.9301], ["O", 0.9919, 0.0099, 0.9616], ["O", 0.5497, 0.0248, 0.7862], ["O", 0.6714, 0.339, 0.6761], ["O", 0.0967, 0.976, 0.7385], ["O", 0.2766, 0.8028, 0.7444], ["Ti", 0.6439, 0.7776, 0.8241], ["O", 0.3626, 0.0625, 0.7279], ["Ti", 0.9097, 0.8069, 0.7493], ["Ti", 0.1981, 0.8953, 0.7198], ["O", 0.2394, 0.2676, 0.7366], ["O", 0.6938, 0.4072, 0.8544], ["O", 0.538, 0.865, 0.838], ["O", 0.756, 0.1761, 0.84], ["Ti", 0.591, 0.4222, 0.8214], ["O", 0.8522, 0.9389, 0.735], ["O", 0.9069, 0.6165, 0.9078], ["O", 0.3297, 0.1549, 0.8949], ["O", 0.8039, 0.6528, 0.9613], ["Ti", 0.4464, 0.8348, 0.7675], ["O", 0.9274, 0.8188, 0.7896], ["O", 0.9888, 0.4744, 0.6766], ["O", 0.818, 0.415, 0.7324], ["Al", 0.8455, 0.0228, 0.6983], ["Ti", 0.0348, 0.6989, 0.8763], ["Ti", 0.364, 0.8143, 0.8691], ["O", 0.4097, 0.3051, 0.8328], ["Ti", 0.9263, 0.1862, 0.8131], ["O", 0.723, 0.6404, 0.7378], ["Ti", 0.5011, 0.7032, 0.7006], ["Ti", 0.3534, 0.3582, 0.7046], ["O", 0.8198, 0.1446, 0.962], ["Ti", 0.7231, 0.4948, 0.7093], ["Al", 0.5729, 0.6147, 0.7614]]}, "structure_after_r2scan": {"lattice_angstrom": [[9.228, 5.328, 0.0], [-9.228, 5.328, 0.0], [0.0, 0.0, 42.893]], "sites_fractional": [["Si", 0.999, 0.4928, 0.6397], ["Si", 0.1705, 0.8374, 0.6413], ["Si", 0.0005, 0.0015, 0.6396], ["Si", 0.1752, 0.3349, 0.6396], ["Si", 0.3372, 0.6687, 0.6389], ["Si", 0.3374, 0.1704, 0.6393], ["Si", 0.5043, 0.5062, 0.6384], ["Si", 0.671, 0.8374, 0.6385], ["Si", 0.5028, 0.0057, 0.6377], ["Si", 0.6708, 0.3358, 0.6376], ["Si", 0.8342, 0.6637, 0.6395], ["Si", 0.8341, 0.1663, 0.6374], ["C", 0.1673, 0.6668, 0.627], ["C", 0.3339, 0.002, 0.6245], ["C", 0.1696, 0.1665, 0.6249], ["C", 0.3367, 0.5032, 0.6239], ["C", 0.5029, 0.8367, 0.6247], ["C", 0.5031, 0.3374, 0.6245], ["C", 0.6709, 0.6706, 0.6244], ["C", 0.8347, 0.0006, 0.6234], ["C", 0.6698, 0.1697, 0.6231], ["C", 0.8373, 0.5005, 0.6239], ["C", 0.0021, 0.8334, 0.6262], ["C", 0.0052, 0.3316, 0.6245], ["Si", 0.1663, 0.6666, 0.5812], ["Si", 0.3326, 0.0003, 0.5804], ["Si", 0.1671, 0.1665, 0.5806], ["Si", 0.3336, 0.5004, 0.5801], ["Si", 0.5006, 0.8339, 0.5803], ["Si", 0.5002, 0.334, 0.5803], ["Si", 0.6675, 0.6675, 0.5803], ["Si", 0.8333, 0.9997, 0.5799], ["Si", 0.6672, 0.1673, 0.5797], ["Si", 0.8341, 0.5, 0.5802], ["Si", 0.0005, 0.8332, 0.5811], ["Si", 0.0013, 0.3329, 0.5804], ["C", 0.1667, 0.5, 0.5657], ["C", 0.3333, 0.8333, 0.5657], ["C", 0.1667, 1.0, 0.5657], ["C", 0.3333, 0.3333, 0.5657], ["C", 0.5, 0.6667, 0.5657], ["C", 0.5, 0.1667, 0.5657], ["C", 0.6667, 0.5, 0.5657], ["C", 0.8333, 0.8333, 0.5657], ["C", 0.6667, 1.0, 0.5657], ["C", 0.8333, 0.3333, 0.5657], ["C", 0.0, 0.6667, 0.5657], ["C", 0.0, 0.1667, 0.5657], ["Si", 0.1667, 0.5, 0.5215], ["Si", 0.3333, 0.8333, 0.5215], ["Si", 0.1667, 1.0, 0.5215], ["Si", 0.3333, 0.3333, 0.5215], ["Si", 0.5, 0.6667, 0.5215], ["Si", 0.5, 0.1667, 0.5215], ["Si", 0.6667, 0.5, 0.5215], ["Si", 0.8333, 0.8333, 0.5215], ["Si", 0.6667, 1.0, 0.5215], ["Si", 0.8333, 0.3333, 0.5215], ["Si", 0.0, 0.6667, 0.5215], ["Si", 0.0, 0.1667, 0.5215], ["C", 0.1667, 0.6667, 0.5068], ["C", 0.3333, 0.0, 0.5068], ["C", 0.1667, 0.1667, 0.5068], ["C", 0.3333, 0.5, 0.5068], ["C", 0.5, 0.8333, 0.5068], ["C", 0.5, 0.3333, 0.5068], ["C", 0.6667, 0.6667, 0.5068], ["C", 0.8333, 0.0, 0.5068], ["C", 0.6667, 0.1667, 0.5068], ["C", 0.8333, 0.5, 0.5068], ["C", 0.0, 0.8333, 0.5068], ["C", 0.0, 0.3333, 0.5068], ["Si", 0.1667, 0.6667, 0.4628], ["Si", 0.3333, 0.0, 0.4628], ["Si", 0.1667, 0.1667, 0.4628], ["Si", 0.3333, 0.5, 0.4628], ["Si", 0.5, 0.8333, 0.4628], ["Si", 0.5, 0.3333, 0.4628], ["Si", 0.6667, 0.6667, 0.4628], ["Si", 0.8333, 0.0, 0.4628], ["Si", 0.6667, 0.1667, 0.4628], ["Si", 0.8333, 0.5, 0.4628], ["Si", 0.0, 0.8333, 0.4628], ["Si", 0.0, 0.3333, 0.4628], ["C", 1.0, 0.5, 0.4483], ["C", 0.1667, 0.8333, 0.4483], ["C", 0.0, 0.0, 0.4483], ["C", 0.1667, 0.3333, 0.4483], ["C", 0.3333, 0.6667, 0.4483], ["C", 0.3333, 0.1667, 0.4483], ["C", 0.5, 0.5, 0.4483], ["C", 0.6667, 0.8333, 0.4483], ["C", 0.5, 1.0, 0.4483], ["C", 0.6667, 0.3333, 0.4483], ["C", 0.8333, 0.6667, 0.4483], ["C", 0.8333, 0.1667, 0.4483], ["Si", 1.0, 0.5, 0.4041], ["Si", 0.1667, 0.8333, 0.4041], ["Si", 0.0, 0.0, 0.4041], ["Si", 0.1667, 0.3333, 0.4041], ["Si", 0.3333, 0.6667, 0.4041], ["Si", 0.3333, 0.1667, 0.4041], ["Si", 0.5, 0.5, 0.4041], ["Si", 0.6667, 0.8333, 0.4041], ["Si", 0.5, 1.0, 0.4041], ["Si", 0.6667, 0.3333, 0.4041], ["Si", 0.8333, 0.6667, 0.4041], ["Si", 0.8333, 0.1667, 0.4041], ["C", 0.1667, 0.6667, 0.3894], ["C", 0.3333, 0.0, 0.3894], ["C", 0.1667, 0.1667, 0.3894], ["C", 0.3333, 0.5, 0.3894], ["C", 0.5, 0.8333, 0.3894], ["C", 0.5, 0.3333, 0.3894], ["C", 0.6667, 0.6667, 0.3894], ["C", 0.8333, 0.0, 0.3894], ["C", 0.6667, 0.1667, 0.3894], ["C", 0.8333, 0.5, 0.3894], ["C", 0.0, 0.8333, 0.3894], ["C", 0.0, 0.3333, 0.3894], ["H", 0.1667, 0.6667, 0.3644], ["H", 0.3333, 0.0, 0.3644], ["H", 0.1667, 0.1667, 0.3644], ["H", 0.3333, 0.5, 0.3644], ["H", 0.5, 0.8333, 0.3644], ["H", 0.5, 0.3333, 0.3644], ["H", 0.6667, 0.6667, 0.3644], ["H", 0.8333, 0.0, 0.3644], ["H", 0.6667, 0.1667, 0.3644], ["H", 0.8333, 0.5, 0.3644], ["H", 0.0, 0.8333, 0.3644], ["H", 0.0, 0.3333, 0.3644], ["Si", 0.9972, 0.4983, 0.0002], ["Si", 0.1659, 0.8347, 0.0004], ["Si", 0.9971, 0.9998, 0.0002], ["Si", 0.1603, 0.3269, 0.9987], ["Si", 0.329, 0.6652, 0.9997], ["Si", 0.3311, 0.1683, 0.9986], ["Si", 0.4973, 0.4989, 0.0005], ["Si", 0.6644, 0.8321, 0.0032], ["Si", 0.4982, 0.9957, 0.9986], ["Si", 0.6654, 0.3343, 0.9994], ["Si", 0.8298, 0.6663, 0.9997], ["Si", 0.8326, 0.1707, 1.0], ["C", 0.1638, 0.6662, 0.0144], ["C", 0.3342, 0.0016, 0.0135], ["C", 0.1646, 0.1646, 0.0147], ["C", 0.3279, 0.4971, 0.0132], ["C", 0.4963, 0.8309, 0.015], ["C", 0.4986, 0.3325, 0.0141], ["C", 0.6647, 0.6658, 0.0161], ["C", 0.8313, 0.002, 0.0148], ["C", 0.663, 0.1652, 0.0134], ["C", 0.8316, 0.5003, 0.0144], ["C", 0.9982, 0.8331, 0.0138], ["C", 0.999, 0.3336, 0.015], ["Si", 0.166, 0.6662, 0.0585], ["Si", 0.334, 0.0008, 0.0581], ["Si", 0.1664, 0.1663, 0.0584], ["Si", 0.3318, 0.4992, 0.0581], ["Si", 0.4988, 0.8327, 0.0589], ["Si", 0.4998, 0.3329, 0.0583], ["Si", 0.6664, 0.6661, 0.0593], ["Si", 0.8334, 0.0009, 0.0588], ["Si", 0.6656, 0.1661, 0.0581], ["Si", 0.8329, 0.5001, 0.0584], ["Si", 0.9997, 0.8333, 0.0584], ["Si", 0.0001, 0.3333, 0.0586], ["C", 0.1667, 0.5, 0.0733], ["C", 0.3333, 0.8333, 0.0733], ["C", 0.1667, 1.0, 0.0733], ["C", 0.3333, 0.3333, 0.0733], ["C", 0.5, 0.6667, 0.0733], ["C", 0.5, 0.1667, 0.0733], ["C", 0.6667, 0.5, 0.0733], ["C", 0.8333, 0.8333, 0.0733], ["C", 0.6667, 1.0, 0.0733], ["C", 0.8333, 0.3333, 0.0733], ["C", 0.0, 0.6667, 0.0733], ["C", 0.0, 0.1667, 0.0733], ["Si", 0.1667, 0.5, 0.1174], ["Si", 0.3333, 0.8333, 0.1174], ["Si", 0.1667, 1.0, 0.1174], ["Si", 0.3333, 0.3333, 0.1174], ["Si", 0.5, 0.6667, 0.1174], ["Si", 0.5, 0.1667, 0.1174], ["Si", 0.6667, 0.5, 0.1174], ["Si", 0.8333, 0.8333, 0.1174], ["Si", 0.6667, 1.0, 0.1174], ["Si", 0.8333, 0.3333, 0.1174], ["Si", 0.0, 0.6667, 0.1174], ["Si", 0.0, 0.1667, 0.1174], ["C", 0.1667, 0.6667, 0.1321], ["C", 0.3333, 0.0, 0.1321], ["C", 0.1667, 0.1667, 0.1321], ["C", 0.3333, 0.5, 0.1321], ["C", 0.5, 0.8333, 0.1321], ["C", 0.5, 0.3333, 0.1321], ["C", 0.6667, 0.6667, 0.1321], ["C", 0.8333, 0.0, 0.1321], ["C", 0.6667, 0.1667, 0.1321], ["C", 0.8333, 0.5, 0.1321], ["C", 0.0, 0.8333, 0.1321], ["C", 0.0, 0.3333, 0.1321], ["Si", 0.1667, 0.6667, 0.1761], ["Si", 0.3333, 0.0, 0.1761], ["Si", 0.1667, 0.1667, 0.1761], ["Si", 0.3333, 0.5, 0.1761], ["Si", 0.5, 0.8333, 0.1761], ["Si", 0.5, 0.3333, 0.1761], ["Si", 0.6667, 0.6667, 0.1761], ["Si", 0.8333, 0.0, 0.1761], ["Si", 0.6667, 0.1667, 0.1761], ["Si", 0.8333, 0.5, 0.1761], ["Si", 0.0, 0.8333, 0.1761], ["Si", 0.0, 0.3333, 0.1761], ["C", 1.0, 0.5, 0.1907], ["C", 0.1667, 0.8333, 0.1907], ["C", 0.0, 0.0, 0.1907], ["C", 0.1667, 0.3333, 0.1907], ["C", 0.3333, 0.6667, 0.1907], ["C", 0.3333, 0.1667, 0.1907], ["C", 0.5, 0.5, 0.1907], ["C", 0.6667, 0.8333, 0.1907], ["C", 0.5, 1.0, 0.1907], ["C", 0.6667, 0.3333, 0.1907], ["C", 0.8333, 0.6667, 0.1907], ["C", 0.8333, 0.1667, 0.1907], ["Si", 1.0, 0.5, 0.2348], ["Si", 0.1667, 0.8333, 0.2348], ["Si", 0.0, 0.0, 0.2348], ["Si", 0.1667, 0.3333, 0.2348], ["Si", 0.3333, 0.6667, 0.2348], ["Si", 0.3333, 0.1667, 0.2348], ["Si", 0.5, 0.5, 0.2348], ["Si", 0.6667, 0.8333, 0.2348], ["Si", 0.5, 1.0, 0.2348], ["Si", 0.6667, 0.3333, 0.2348], ["Si", 0.8333, 0.6667, 0.2348], ["Si", 0.8333, 0.1667, 0.2348], ["C", 0.1667, 0.6667, 0.2495], ["C", 0.3333, 0.0, 0.2495], ["C", 0.1667, 0.1667, 0.2495], ["C", 0.3333, 0.5, 0.2495], ["C", 0.5, 0.8333, 0.2495], ["C", 0.5, 0.3333, 0.2495], ["C", 0.6667, 0.6667, 0.2495], ["C", 0.8333, 0.0, 0.2495], ["C", 0.6667, 0.1667, 0.2495], ["C", 0.8333, 0.5, 0.2495], ["C", 0.0, 0.8333, 0.2495], ["C", 0.0, 0.3333, 0.2495], ["H", 0.1667, 0.6667, 0.2745], ["H", 0.3333, 0.0, 0.2745], ["H", 0.1667, 0.1667, 0.2745], ["H", 0.3333, 0.5, 0.2745], ["H", 0.5, 0.8333, 0.2745], ["H", 0.5, 0.3333, 0.2745], ["H", 0.6667, 0.6667, 0.2745], ["H", 0.8333, 0.0, 0.2745], ["H", 0.6667, 0.1667, 0.2745], ["H", 0.8333, 0.5, 0.2745], ["H", 0.0, 0.8333, 0.2745], ["H", 0.0, 0.3333, 0.2745], ["O", 0.2356, 0.5799, 0.7903], ["O", 0.0976, 0.1866, 0.907], ["Ti", 0.0507, 0.1135, 0.7463], ["O", 0.5077, 0.511, 0.9631], ["Ti", 0.3097, 0.8185, 0.9389], ["O", 0.9839, 0.004, 0.6768], ["O", 0.322, 0.6802, 0.9609], ["O", 0.7902, 0.0074, 0.914], ["O", 0.573, 0.2073, 0.789], ["O", 0.944, 0.1747, 0.7227], ["O", 0.4273, 0.5332, 0.7314], ["O", 0.5294, 0.3497, 0.721], ["Ti", 0.2915, 0.0764, 0.8559], ["O", 0.503, 0.0277, 0.6752], ["O", 0.1853, 0.7457, 0.9011], ["Ti", 0.0393, 0.5707, 0.752], ["O", 0.0603, 0.4333, 0.7346], ["Ti", 0.0826, 0.5127, 0.8194], ["O", 0.8175, 0.636, 0.6772], ["Al", 0.5264, 0.9747, 0.829], ["O", 0.5364, 0.6937, 0.7848], ["O", 0.1755, 0.6909, 0.8412], ["O", 0.1828, 0.8414, 0.9621], ["O", 0.6613, 0.8196, 0.9646], ["O", 0.5041, 0.8071, 0.733], ["O", 0.5987, 0.7036, 0.9125], ["O", 0.8048, 0.8968, 0.827], ["O", 0.5691, 0.5923, 0.8523], ["O", 0.4596, 0.8683, 0.9045], ["Al", 0.4701, 0.5619, 0.8877], ["O", 0.9676, 0.2905, 0.8262], ["O", 0.6766, 0.1809, 0.7247], ["O", 0.7568, 0.1014, 0.7779], ["O", 0.4933, 0.9676, 0.9598], ["O", 0.8113, 0.2663, 0.901], ["Al", 0.6569, 0.6585, 0.9475], ["O", 0.9627, 0.5225, 0.7918], ["O", 0.3579, 0.6752, 0.6774], ["O", 0.0067, 0.711, 0.7297], ["Ti", 0.5107, 0.1629, 0.7023], ["Ti", 0.2802, 0.2326, 0.9229], ["O", 0.2089, 0.3423, 0.6773], ["Ti", 0.8131, 0.2851, 0.8595], ["Ti", 0.8344, 0.3882, 0.9358], ["O", 0.9881, 0.4877, 0.9619], ["Ti", 0.5921, 0.0919, 0.7624], ["O", 0.3261, 0.5917, 0.8784], ["O", 0.9202, 0.7204, 0.8562], ["O", 0.8234, 0.152, 0.6756], ["O", 0.4085, 0.3952, 0.9047], ["Ti", 0.8971, 0.3207, 0.709], ["O", 0.119, 0.9935, 0.8379], ["Al", 0.9508, 0.8514, 0.8279], ["O", 0.6799, 0.3391, 0.9608], ["O", 0.509, 0.5226, 0.677], ["O", 0.1398, 0.299, 0.9609], ["O", 0.3891, 0.9736, 0.8504], ["O", 0.1859, 0.8541, 0.6799], ["O", 0.3278, 0.178, 0.9608], ["O", 0.9771, 0.4728, 0.8596], ["O", 0.3559, 0.188, 0.6782], ["O", 0.6756, 0.8455, 0.6784], ["Ti", 0.9715, 0.1386, 0.9383], ["O", 0.5928, 0.4871, 0.7931], ["O", 0.0156, 0.1143, 0.7869], ["Ti", 0.6196, 0.8921, 0.9273], ["O", 0.9853, 0.005, 0.9619], ["O", 0.4672, 0.9188, 0.789], ["O", 0.6719, 0.3347, 0.6762], ["O", 0.1084, 0.9677, 0.7403], ["O", 0.2346, 0.7432, 0.7462], ["Ti", 0.6135, 0.7318, 0.826], ["O", 0.3986, 0.0318, 0.7331], ["Ti", 0.9067, 0.7951, 0.7484], ["Ti", 0.2004, 0.8772, 0.7221], ["O", 0.2356, 0.2535, 0.7368], ["O", 0.6931, 0.3498, 0.8472], ["O", 0.5034, 0.8055, 0.8412], ["O", 0.7075, 0.0947, 0.8389], ["Ti", 0.5679, 0.3377, 0.8169], ["O", 0.8547, 0.9252, 0.7336], ["O", 0.8729, 0.5413, 0.9097], ["O", 0.2911, 0.0992, 0.8974], ["O", 0.813, 0.6681, 0.962], ["Ti", 0.388, 0.7398, 0.7695], ["O", 0.9206, 0.7857, 0.7889], ["O", 0.9791, 0.4548, 0.677], ["O", 0.8395, 0.4507, 0.7297], ["Al", 0.845, 0.0114, 0.6974], ["Ti", 0.9996, 0.6409, 0.8792], ["Ti", 0.3243, 0.752, 0.8706], ["O", 0.3943, 0.2481, 0.8349], ["Ti", 0.8656, 0.1056, 0.8104], ["O", 0.7138, 0.6325, 0.737], ["Ti", 0.5022, 0.6935, 0.7016], ["Ti", 0.3485, 0.3498, 0.7049], ["O", 0.841, 0.1856, 0.9615], ["Ti", 0.7192, 0.4956, 0.7075], ["Al", 0.5574, 0.5639, 0.7615]]}, "definitions": "The barrier for holes is the channel's valence edge less the insulator's, and that for electrons is the insulator's conduction edge less the channel's. By our own rule, the glass's valence edge passes over one filled level for every 20 anions, which in oxides usually puts it 0.2 to 0.7 eV under the highest, and with nitrogen can put it further. Its conduction edge passes over up to as many empty levels that are spread over fewer than ten atoms.", "run_times": ["r²SCAN and HSE06 on the channel's crystal (8 atoms): 8 s on 16 vCPUs (Intel Xeon).", "melt, quench and vibrations of the glass with PET-MAD, 6 runs (116 atoms): 2,775 to 2,867 s each on 4 vCPUs (AMD EPYC).", "r²SCAN relaxation of the glass in the DFT code, 6 runs (116 atoms): 217 to 786 s each on 16 vCPUs (AMD EPYC, Intel Xeon).", "levels of the glass in the DFT code, once with HSE06 and twice with dielectric-dependent PBE0, 6 runs (116 atoms): 371 to 501 s each on 16 vCPUs (AMD EPYC, Intel Xeon).", "melt and quench of the insulator on the channel with PET-MAD, 10 runs (267 atoms): 1,527 to 2,551 s each on 16 vCPUs (AMD EPYC).", "r²SCAN relaxation of the stack in the DFT code, 10 runs (363 atoms): 159 to 641 s each on 16 vCPUs (AMD EPYC, Intel Xeon)."]}